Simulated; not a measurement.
{"what": "the Al 2p XPS line, atom by atom", "series": ["the Al 2p line in this stack, by the atom's bonds and depth, with typical atoms of the commonest and the most unlike bondings"], "stack": "amorphous Al₂O₃ on amorphous InGa₃Zn₂O₈", "model": "The clean cell has 270 atoms and is 11.0 × 11.0 Å in the plane. It repeats 14 Å of amorphous InGa₃Zn₂O₈ and 11 Å of amorphous Al₂O₃, with no vacuum. The periodic stack has 14 Å of amorphous InGa₃Zn₂O₈ and 11 Å of amorphous Al₂O₃, with two abrupt interfaces and no hydrogen. Both glasses were melted and quenched together, with walls to keep their cations from mixing, on the learned potential NEP89, and then annealed on the learned potential PET-MAD, while a restraint kept the layers from polarising along the normal. This one was chosen from 8 that r²SCAN relaxed, by their energies, gaps, built-in fields and odd coordinations. It was quenched as InGaZnO₄, and Ga then replaced half of the In, evenly in depth and on the sites with fewer neighbours. r²SCAN aged it by keeping whichever of 1022 local disturbances lowered it, and relaxed its atoms and its period at a fixed area. The glass rearranged on that replacement, with atoms moving by up to 2.2 Å, so a site may have other neighbours than in the InGaZnO₄ stack. It is one model of many possible local structures.", "method": "XPS binding energies by ΔSCF in VASP 6.6.1, with plane waves to 420 eV and PAW potentials, in the screened hybrid HSE06, the meta-GGA r²SCAN and the GGA PBEsol, each self-consistent. A binding energy is the total energy with one core electron taken from one atom, less the ground state's, with the atoms held. The valence electrons relax about the hole. The hole is spherical and has no spin, and the other core electrons are frozen, so there are no multiplets, spin–orbit splittings, satellites or widths. The structures were relaxed beforehand in our DFT code's HSE06. The runs have the one k-point (¼, ¼, ¼). The electron leaves the cell, and the hole's periodic images are removed by this study's own solution of Komsa and Pasquarello's model, with the layers' calculated optical permittivities. That leaves a lone hole at its nearest interface, with the thick layer on each side going on for ever, and with any layer of under 8.5 Å between them as it is. No layer has free carriers. The PAW files are Al_GW, Ga_d, In_d, O and Zn. VASP's warning from BRMIX comes once, as a charged cell's run starts from neutral atoms' densities, and is harmless there. Where mixing didn't settle, a run went on by direct minimisation, and any error from FEXCP is that first try's.", "known_errors": "Against measurements, this study's HSE06 values (r²SCAN's at metals) were off on average by 0.32 eV (28.4%) in 55 shifts of atoms at interfaces or defects (with the right sign in 50 of the 51 of 0.3 eV or more), 0.33 eV (12.1%) in 16 shifts between layers (with the right sign in 16 of the 16 of 0.3 eV or more) and 0.42 eV (42% of a typical shift of 1 eV) in 38 lines counted from another element's or from a metal's Fermi level. Our marks are 25% with nine right signs in ten for each of the first two groups, and 0.5 eV for the third. By those, the first misses. Without GeO₂'s values, whose miss led us to change Ge's PAW file, the first group was 0.29 eV (26.6%) off, and the first misses. 49 more measured values have no calculated one. A measured peak's assignment to a bonding is itself often inferred, and some were measured on another shell, as Ga's and Ge's 3d. As a test of the frozen core, HSE06's shifts between gas molecules were set against all-electron ΔSCF in PySCF: Al 2p was, on average over 2 shifts, 0.15 eV (12%) off. In r²SCAN, a cell of twice the area moved six shifts in three clean stacks by up to 0.04 eV (4% of a shift of 1 eV), and a 4 × 4 mesh of k-points by up to 0.01. A shift between two layers includes this model's interface dipole. Its error can only be judged from the band offsets, which have the functional's own error too.", "conventions": "A shift is positive where the binding energy is higher, and counts from a layer's mean line in the clean stack: Al 2p from that of the amorphous Al₂O₃. A mean line is that of the layer's regular inner atoms, with their mean initial state and the mean screening of up to three of them. A shift's initial-state part is that of the core's Kohn–Sham level in the ground state, and its final-state part is the rest, which comes from how the hole is screened. Where both layers have an element, each atom's shift counts from the layer in which it lies. No shift between the two layers is given, since this model's interface dipole is probably far from a real stack's. Each binding energy is calculated as a difference from the same line in a gas, and put on an absolute scale by the measured Al 2p at 79.33 eV in Al(C₅H₇O₂)₃ (as given in Schaaf, Lawrence Berkeley Laboratory preprint LBL-4176, 1975, on an old scale that is probably about 0.2 eV low). A shift uses no measured value. The valence edge of amorphous InGa₃Zn₂O₈ is its bulk's, at the layer's middle in the clean stack, in each functional's own bands, and a crystal's includes spin–orbit coupling. Its distance from this cell's last filled level is our DFT code's, with r²SCAN's for PBEsol. A measurement from the Fermi level is higher by that level's height over the edge. An IAO charge is an atom's charge in our DFT code's intrinsic atomic orbitals, in HSE06, without the hole. Atoms keep their numbers in the clean stack. A depth counts from the plane that divides two layers, which an interface's own atoms can lie on either side of. Interface 1 is amorphous InGa₃Zn₂O₈ under amorphous Al₂O₃. Interface 2 is amorphous InGa₃Zn₂O₈ over amorphous Al₂O₃.", "mean_lines": [{"line": "Al 2p", "layer": "amorphous Al₂O₃", "inner_atoms": 24, "of_which_a_hole_counts_in_the_mean": 3, "shift_eV": "the zero", "standard_deviation_of_their_initial_state_shifts_in_PBEsol_eV": 0.3, "slope_of_the_layer's_initial_state_shifts_along_z_in_PBEsol_eV_per_nm": -0.11, "part of the line that is screening by the other layers, in the continuum model, eV": -0.05}], "atoms_with_a_hole": [{"atom": "Al149", "place": "0.1 Å into the amorphous InGa₃Zn₂O₈ from interface 1", "bonds_angstrom": {"O105": 1.75, "O204": 1.772, "O134": 1.779, "O130": 1.845, "O82": 2.184}, "iao_charge": 1.29, "Al 2p shift, eV": {"HSE06": -0.45, "r²SCAN": -0.46, "PBEsol": -0.48}, "parts_of_PBEsol's_shift_eV": {"initial_state": -0.3, "final_state": -0.18}}, {"atom": "Al178", "place": "1.4 Å into the amorphous Al₂O₃ from interface 1", "bonds_angstrom": {"O264": 1.735, "O262": 1.744, "O122": 1.78, "O101": 1.808}, "iao_charge": 1.32, "Al 2p shift, eV": {"HSE06": -0.11, "r²SCAN": -0.14, "PBEsol": -0.13}, "parts_of_PBEsol's_shift_eV": {"initial_state": -0.09, "final_state": -0.04}}, {"atom": "Al154", "place": "3.4 Å into the amorphous Al₂O₃ from interface 1", "bonds_angstrom": {"O79": 1.772, "O205": 1.78, "O215": 1.781, "O210": 1.882, "O98": 2.058}, "iao_charge": 1.32, "Al 2p shift, eV": {"HSE06": 0.29, "r²SCAN": 0.3, "PBEsol": 0.26}, "parts_of_PBEsol's_shift_eV": {"initial_state": 0.28, "final_state": -0.02}}, {"atom": "Al184", "place": "4.0 Å into the amorphous Al₂O₃ from interface 1", "bonds_angstrom": {"O250": 1.86, "O137": 1.883, "O211": 1.896, "O61": 1.914, "O221": 1.921, "O200": 2.067}, "iao_charge": 1.3, "Al 2p shift, eV": {"HSE06": 0.08, "r²SCAN": 0.09, "PBEsol": 0.05}, "parts_of_PBEsol's_shift_eV": {"initial_state": 0.11, "final_state": -0.06}}, {"atom": "Al163", "place": "4.2 Å into the amorphous Al₂O₃ from interface 1", "bonds_angstrom": {"O125": 1.746, "O230": 1.758, "O66": 1.76, "O202": 1.778}, "iao_charge": 1.38, "Al 2p shift, eV": {"HSE06": -0.42, "r²SCAN": -0.42, "PBEsol": -0.36}, "parts_of_PBEsol's_shift_eV": {"initial_state": -0.43, "final_state": 0.07}}, {"atom": "Al150", "place": "5.5 Å into the amorphous Al₂O₃ from interface 1", "bonds_angstrom": {"O234": 1.794, "O233": 1.82, "O270": 1.841, "O199": 1.89, "O219": 1.981}, "iao_charge": 1.31, "Al 2p shift, eV": {"HSE06": -0.01, "r²SCAN": 0.0, "PBEsol": -0.02}, "parts_of_PBEsol's_shift_eV": {"initial_state": -0.02, "final_state": 0.0}}, {"atom": "Al151", "place": "4.7 Å into the amorphous Al₂O₃ from interface 2", "bonds_angstrom": {"O236": 1.821, "O233": 1.824, "O217": 1.829, "O139": 1.852, "O125": 1.973}, "iao_charge": 1.31, "Al 2p shift, eV": {"HSE06": -0.24, "r²SCAN": -0.23, "PBEsol": -0.21}, "parts_of_PBEsol's_shift_eV": {"initial_state": -0.23, "final_state": 0.02}}, {"atom": "Al155", "place": "0.1 Å into the amorphous Al₂O₃ from interface 2", "bonds_angstrom": {"O120": 1.801, "O252": 1.852, "O88": 1.884, "O94": 1.907, "O99": 1.971}, "iao_charge": 1.24, "Al 2p shift, eV": {"HSE06": 0.31, "r²SCAN": 0.28, "PBEsol": 0.26}, "parts_of_PBEsol's_shift_eV": {"initial_state": 0.44, "final_state": -0.18}}], "agreement_of_the_functionals_on_those_shifts": {"margin": 0.1, "all methods": {"on_each_atom's_sign": {"agree": 6, "disagree": 0, "too_close_to_tell": 2}, "on_each_pair's_order": {"agree": 23, "disagree": 0, "too_close_to_tell": 5}}, "r²SCAN against HSE06": {"on_each_atom's_sign": {"agree": 6, "disagree": 0, "too_close_to_tell": 2}, "on_each_pair's_order": {"agree": 23, "disagree": 0, "too_close_to_tell": 5}, "mean_difference": -0.00375, "mean_absolute_difference_as_percent_of_the_mean_size": 5.8, "mean_absolute_difference_in_changes_between_atoms_as_percent_of_their_mean_size": 5.5}, "PBEsol against HSE06": {"on_each_atom's_sign": {"agree": 6, "disagree": 0, "too_close_to_tell": 2}, "on_each_pair's_order": {"agree": 23, "disagree": 0, "too_close_to_tell": 5}, "mean_difference": -0.01, "mean_absolute_difference_as_percent_of_the_mean_size": 13.6, "mean_absolute_difference_in_changes_between_atoms_as_percent_of_their_mean_size": 11.5}}, "PBEsol's initial-state shifts of all the Al atoms, with no hole": [{"layer": "amorphous Al₂O₃", "bonded_to": "four O", "atoms": 21, "mean_eV": -0.06, "range_eV": [-0.71, 0.75]}, {"layer": "amorphous Al₂O₃", "bonded_to": "five O", "atoms": 25, "mean_eV": 0.19, "range_eV": [-0.46, 1.05]}, {"layer": "amorphous Al₂O₃", "bonded_to": "six O", "atoms": 6, "mean_eV": 0.14, "range_eV": [-0.3, 0.5]}], "median minutes for one hole on 32 CPUs, with each functional starting from the last one's orbitals": {"PBEsol": 9.2, "r²SCAN": 6.7, "HSE06": 69.2}, "run_times": ["single points of the ground state in VASP, in PBEsol, then r²SCAN, then HSE06 (270 atoms): 6,343 s on 32 vCPUs (AMD EPYC).", "single points with a core hole in VASP, in PBEsol, then r²SCAN, then HSE06, 8 runs (270 atoms): 3,845 to 6,700 s each on 32 vCPUs (AMD EPYC, Intel Xeon)."]}